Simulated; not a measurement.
{"formula": "Zr2FeCoIr2Al2", "space_group": "P-4m2", "property": "plasma frequency and Fermi velocity", "method": {"name": "r²SCAN", "program": "The DFT code and BoltzTraP2 26.3.1", "known_error": "In our tests on 28 metals, its plasma frequencies missed the measured ones by 13% in the median and were mostly too high, most of all in the magnets Fe and FeSn, at 1.7 and 2.6 times the measured."}, "notes": ["BoltzTraP2 interpolated the bands from 100 irreducible k-points. The sums over the Fermi surface are at 300 K, without spin–orbit coupling. The plasma frequency is Drude's, unscreened. All electrons are taken to have one mean free path λ, which isn't calculated. Correlations that make electrons heavier are left out.", "These are the figures of the magnetic order that is given, and can change much with that order.", "The remaining notes are on the crystal's structure and ground state.", "r²SCAN puts the magnetic metals Cr, Fe and Co too low in energy beside many of their compounds, so one that has been made can seem unstable, most of all where that element is among its competing phases.", "r²SCAN can give a metal moments that are too large, or that the real one lacks, and can choose the wrong order."], "structure": {"cell": {"a": 4.387, "c": 6.213}, "sites": [["Zr", "2g", 0, 0.5, 0.2497], ["Fe", "1a", 0, 0, 0], ["Co", "1c", 0.5, 0.5, 0.5], ["Ir", "1b", 0.5, 0.5, 0], ["Ir", "1d", 0, 0, 0.5], ["Al", "2g", 0, 0.5, 0.7501]], "relaxed_in": "r²SCAN", "starting_structure": "a calculated one from the Open Quantum Materials Database"}, "values": {"plasma_frequency_eV": 2.29, "rms_fermi_velocity_1e5_m_per_s": 4.58, "resistivity_times_mean_free_path_1e-16_ohm_m2": 44.2, "lowest_plasma_frequency_eV": 2.29, "highest_plasma_frequency_eV": 2.31, "resistivity_times_mean_free_path_along_best_axis_1e-16_ohm_m2": 44.1, "resistivity_times_mean_free_path_along_worst_axis_1e-16_ohm_m2": 44.2}, "ground_state": {"method": "r²SCAN", "program": "dft", "energy_above_hull_meV_per_atom": 93, "magnetic_order": "antiferromagnetic"}, "notes_on_the_results": {"notes": ["The plasma frequency is 2.29 eV in the ab plane and 2.31 along c, with a root mean square of 2.29. On their own k-mesh, these sums have 0.14 states per eV and atom at the Fermi level.", "The resistivity times λ is 44.2 × 10⁻¹⁶ Ω m² in the ab plane and 44.1 along c, with a harmonic mean of 44.2."]}, "run_times": {"this_property": ["r²SCAN single point with band energies, 3 runs (16 atoms, 360 k-points, spin-polarised): from 30 s (bands at 45 k-points) to 86 s (bands at 320 k-points) on 16 vCPUs (AMD EPYC), summing to 2.5 min.", "BoltzTraP2, band interpolation and Boltzmann transport, 2 runs (16 atoms, 22 bands): 6 s (45 irreducible k-points) and 8 s (100 irreducible k-points) on 4 vCPUs (AMD EPYC).", "Together these used 41 vCPU-minutes."]}}